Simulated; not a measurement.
{"material": "amorphous SiO₂/largely crystalline HfO₂ with an oxide layer of Mo", "family": "dipole layers between amorphous silica and largely crystalline hafnia", "design": {"dopant": "Mo", "codopant": null, "share": 50}, "added_cations_1e14_per_cm2": {"Mo": 7.26}, "method": "Learned potentials made this structure. NEP89 quenched the two films, and PET-MAD relaxed them, and then, with every mass set to 25 u, melted the middle of the stack at 5000 K, held it at 3200 K for 4.5 ps, cooled it to 1400 K in 9 ps and then to 100 K, and relaxed it. r²SCAN at 500 eV (PAW, Γ point, dipole correction) then relaxed it for up to 12 steps, towards 0.12 eV/Å. Atoms tagged 0 stayed where the potentials put them, and those tagged 2 moved as one body. The undoped stacks' and crystalline oxides' values were calculated beforehand in the DFT code, with the same PAW files. A threshold shift is the vacuum step of a blank, which is the same stack with a layer of HfO₂, less this stack's.", "check_against_measurements": "This method missed its check: for six elements, differences between mean shifts were 0.32 V off, where 0.25 was allowed and predicting no change gives 0.44. That supports a large change's direction, and not its size. The other quantities are unchecked. No measured shift was compared for Mo.", "limits": "There is no silicon channel, gate metal or fixed charge, and the layer was put at the interface by hand. The potentials have no explicit long-range electrostatics. PET-MAD's energies favour large dipoles more than r²SCAN's do, so it probably exaggerates differences between layers. The slab's free faces can set its gap. The melt's height is fixed by an assumed volume for each oxide, which the added thickness mostly repeats.", "note": "This is one small glass. Its step scatters from glass to glass by 0.6 to 1.2 V, depending on the layer, so only the mean of many is a prediction. A state's shares are as the DFT code divides it among the atoms, and another division would give other shares.", "zero_of_the_shifts": "The blank only adds HfO₂ to HfO₂, which should shift nothing, yet its vacuum step lies 0.26 ± 0.05 V from that of the stack with no layer, for an unknown cause. So the zero of these shifts is unsure by about that much, and those from the blank were mostly more negative than the measured ones. This layer's mean shift is negative from the blank and positive from the stack with no layer, so the calculation doesn't show which way it moves a threshold.", "threshold_shift_of_all_cells_V": {"mean": -0.252, "standard_error": 0.083, "cells": 124, "mean_from_the_stack_with_no_layer": 0.008}, "r2SCAN": {"vacuum_step_hafnia_less_silica_eV": -1.739, "slab_gap_eV": 2.662, "highest_filled_state_shares": {"O": 0.96, "Si": 0.0, "Hf": 0.01, "Mo": 0.03}, "lowest_empty_state_shares": {"O": 0.35, "Si": 0.0, "Hf": 0.04, "Mo": 0.61}, "threshold_shift_V": 0.473, "largest_force_left_eV_per_angstrom": 0.103, "dopants": {"Mo": {"effective_coordination_number": 4.18, "oxygen_bond_angstrom": 1.801, "share_of_its_oxygens_on_Si": 0.09, "share_of_its_oxygens_on_Hf": 0.65}}, "Si_O_Si_bridges": 45, "oxygens_on_one_Si": 6, "O_O_bonds": 0}, "structure_from_the_learned_potentials": {"cell_angstrom": [10.5, 10.5, 31.0], "elements": "O O Si O O O O O O Si Si O Si Si Si O O O Si O O O Si O O O Si Si O O Si O O O Si O Si O O Si O O O O O Si O Si O Si Si O O Si Si Si O O O O O Si O O O O Si Si O O O O Hf O O Hf Hf O O Hf O O O Hf O O O O O O O O O Hf O O O Hf Hf O O Hf O Hf O O Hf O Hf O Hf O O O Hf O Hf Hf O O O O O Hf Hf O Hf Hf Hf Hf O O O O O O Hf O O O O Hf O O O O O Mo Mo O Mo Mo O O O O O O O O O Mo O O Mo O O O Mo O O O O O O Mo", "tags": "01111011100000101111101111100001011011100010001001100011011011101101010121122121111122211211222211222111122221212111122222112112111111221122222211111111111111111111111111111111", "positions_angstrom": [[4.499, 5.243, 8.176], [1.784, 2.458, 9.963], [6.43, 3.772, 11.689], [7.927, 7.444, 13.452], [5.507, 7.738, 12.455], [5.368, 9.921, 8.006], [9.315, 5.083, 11.225], [8.884, 0.843, 10.763], [10.015, 7.206, 10.553], [0.792, 3.009, 8.827], [7.914, 2.068, 6.552], [8.447, 5.785, 8.686], [2.76, 0.124, 5.812], [0.438, 2.083, 6.042], [8.687, 6.224, 10.205], [2.792, 8.955, 5.399], [1.442, 5.358, 11.076], [7.686, 9.134, 11.492], [0.098, 6.04, 11.574], [7.343, 6.791, 10.851], [9.262, 0.018, 13.236], [0.823, 3.657, 5.657], [4.107, 7.224, 11.836], [6.03, 0.978, 10.012], [6.886, 0.782, 12.554], [7.862, 3.08, 11.435], [1.559, 2.105, 11.548], [3.788, 9.513, 8.2], [1.086, 4.467, 8.108], [6.609, 2.054, 5.547], [2.963, 7.455, 6.229], [4.448, 6.786, 10.297], [4.731, 3.863, 5.922], [5.27, 2.641, 11.84], [4.732, 5.274, 9.757], [4.02, 1.155, 5.394], [2.769, 4.658, 11.691], [3.009, 8.435, 11.926], [6.316, 4.592, 13.077], [8.201, 5.135, 7.229], [9.337, 1.757, 5.799], [6.716, 5.608, 6.66], [0.015, 2.42, 11.94], [8.079, 3.522, 7.256], [2.84, 0.066, 7.431], [6.01, 0.874, 8.422], [6.116, 4.627, 10.326], [5.057, 2.26, 6.08], [9.622, 5.495, 6.458], [9.242, 2.432, 10.904], [5.64, 1.103, 11.587], [3.342, 8.028, 7.706], [1.396, 0.926, 5.352], [5.08, 5.308, 6.647], [3.139, 9.955, 11.325], [5.938, 4.526, 14.678], [7.493, 1.018, 7.743], [1.967, 0.531, 11.715], [8.628, 9.232, 15.697], [1.676, 6.366, 6.246], [3.617, 4.314, 10.381], [7.097, 7.768, 12.119], [9.799, 3.027, 9.506], [4.261, 6.503, 5.849], [3.363, 9.747, 9.745], [0.292, 6.288, 13.18], [0.707, 5.04, 6.596], [8.22, 0.048, 12.004], [0.707, 1.94, 7.624], [2.414, 3.233, 12.393], [5.08, 1.998, 7.693], [4.465, 0.1, 11.971], [9.102, 4.705, 24.109], [5.603, 7.631, 22.061], [6.691, 7.574, 17.374], [3.851, 2.118, 25.215], [7.351, 2.119, 25.217], [8.738, 10.059, 21.811], [5.6, 6.067, 25.59], [2.924, 4.867, 16.284], [2.116, 10.353, 21.971], [4.382, 1.913, 19.491], [1.286, 4.157, 15.189], [7.754, 7.393, 15.412], [0.347, 8.841, 23.833], [9.103, 3.262, 25.639], [3.85, 8.84, 23.83], [9.126, 4.921, 21.933], [1.6, 6.445, 15.982], [3.855, 6.119, 23.631], [5.658, 5.041, 21.935], [2.428, 4.04, 17.973], [7.345, 8.839, 23.832], [9.095, 9.953, 24.116], [7.349, 6.12, 23.631], [9.096, 0.819, 25.589], [9.405, 6.226, 15.79], [0.425, 6.362, 21.486], [5.598, 9.957, 24.119], [7.355, 3.59, 23.823], [2.1, 3.26, 25.633], [0.52, 1.355, 21.496], [5.53, 2.306, 21.728], [5.713, 3.736, 20.171], [0.303, 5.119, 19.918], [0.351, 6.121, 23.63], [5.603, 4.707, 24.108], [5.599, 0.822, 25.596], [0.347, 7.364, 25.219], [7.378, 7.941, 20.3], [3.849, 7.365, 25.219], [2.449, 7.893, 18.587], [9.095, 8.508, 25.644], [3.899, 4.763, 20.101], [9.066, 3.632, 20.132], [2.35, 2.351, 21.316], [7.453, 6.29, 21.569], [0.349, 2.117, 25.213], [2.098, 6.065, 25.586], [3.853, 3.589, 23.821], [2.099, 0.818, 25.586], [0.347, 0.87, 23.63], [0.251, 10.285, 20.293], [7.266, 1.102, 21.475], [7.345, 7.364, 25.22], [7.38, 5.003, 20.035], [3.912, 1.051, 21.526], [2.098, 9.952, 24.114], [1.953, 3.919, 19.892], [3.908, 6.259, 21.48], [0.424, 8.839, 16.974], [9.134, 2.153, 21.669], [0.349, 2.596, 19.858], [2.267, 7.544, 21.409], [3.856, 0.87, 23.632], [2.098, 8.508, 25.642], [1.968, 9.146, 20.143], [2.087, 5.046, 21.909], [7.346, 0.87, 23.633], [0.351, 3.59, 23.819], [5.596, 8.511, 25.648], [2.102, 4.704, 24.108], [9.099, 6.067, 25.588], [5.601, 3.264, 25.634], [3.825, 1.637, 16.708], [5.933, 3.808, 18.049], [4.368, 4.344, 15.039], [3.988, 0.735, 18.107], [9.418, 0.243, 15.089], [8.665, 3.405, 18.006], [9.223, 8.928, 20.34], [10.422, 5.221, 14.685], [5.726, 8.457, 15.184], [4.742, 7.493, 19.789], [6.6, 10.26, 19.966], [9.322, 4.108, 14.11], [2.359, 0.198, 18.532], [6.528, 5.853, 15.337], [0.578, 0.385, 15.342], [7.35, 2.455, 19.993], [8.655, 1.615, 15.819], [5.128, 8.068, 16.758], [3.509, 5.854, 12.548], [3.962, 9.851, 20.307], [5.664, 8.818, 20.596], [4.92, 9.626, 17.785], [6.727, 3.279, 15.406], [3.12, 8.979, 16.042], [1.895, 8.034, 16.877], [8.754, 9.399, 18.808], [0.222, 7.874, 19.961], [9.182, 7.438, 21.783], [6.59, 1.27, 17.538], [5.598, 10.218, 22.091], [4.077, 6.585, 16.819], [7.158, 2.84, 17.165]]}, "structure_after_r2SCAN": {"cell_angstrom": [10.5, 10.5, 31.0], "elements": "O O Si O O O O O O Si Si O Si Si Si O O O Si O O O Si O O O Si Si O O Si O O O Si O Si O O Si O O O O O Si O Si O Si Si O O Si Si Si O O O O O Si O O O O Si Si O O O O Hf O O Hf Hf O O Hf O O O Hf O O O O O O O O O Hf O O O Hf Hf O O Hf O Hf O O Hf O Hf O Hf O O O Hf O Hf Hf O O O O O Hf Hf O Hf Hf Hf Hf O O O O O O Hf O O O O Hf O O O O O Mo Mo O Mo Mo O O O O O O O O O Mo O O Mo O O O Mo O O O O O O Mo", "tags": "01111011100000101111101111100001011011100010001001100011011011101101010121122121111122211211222211222111122221212111122222112112111111221122222211111111111111111111111111111111", "positions_angstrom": [[4.499, 5.243, 8.176], [1.798, 2.469, 9.957], [6.485, 3.811, 11.655], [8.023, 7.474, 13.428], [5.546, 7.697, 12.481], [5.368, 9.921, 8.006], [9.347, 5.114, 11.231], [8.887, 0.842, 10.747], [10.063, 7.22, 10.507], [0.792, 3.009, 8.827], [7.914, 2.068, 6.552], [8.447, 5.785, 8.686], [2.76, 0.124, 5.812], [0.438, 2.083, 6.042], [8.724, 6.246, 10.19], [2.792, 8.955, 5.399], [1.47, 5.343, 11.035], [7.658, 9.167, 11.505], [0.146, 6.064, 11.534], [7.389, 6.823, 10.844], [9.258, 0.064, 13.227], [0.823, 3.657, 5.657], [4.138, 7.225, 11.842], [6.038, 1.014, 10.011], [6.891, 0.829, 12.555], [7.899, 3.092, 11.412], [1.578, 2.105, 11.539], [3.788, 9.513, 8.2], [1.086, 4.467, 8.108], [6.609, 2.054, 5.547], [2.963, 7.455, 6.229], [4.47, 6.792, 10.303], [4.731, 3.863, 5.922], [5.311, 2.702, 11.848], [4.756, 5.285, 9.75], [4.02, 1.155, 5.394], [2.792, 4.657, 11.676], [3.061, 8.452, 11.948], [6.455, 4.661, 13.028], [8.201, 5.135, 7.229], [9.337, 1.757, 5.799], [6.716, 5.608, 6.66], [0.032, 2.413, 11.927], [8.079, 3.522, 7.256], [2.84, 0.066, 7.431], [6.01, 0.874, 8.422], [6.157, 4.655, 10.295], [5.057, 2.26, 6.08], [9.622, 5.495, 6.458], [9.264, 2.425, 10.891], [5.647, 1.156, 11.584], [3.342, 8.028, 7.706], [1.396, 0.926, 5.352], [5.08, 5.308, 6.647], [3.164, 9.967, 11.326], [6.125, 4.586, 14.627], [7.493, 1.018, 7.743], [1.972, 0.529, 11.7], [8.838, 9.263, 15.705], [1.676, 6.366, 6.246], [3.664, 4.308, 10.389], [7.132, 7.774, 12.125], [9.804, 3.034, 9.499], [4.261, 6.503, 5.849], [3.376, 9.739, 9.75], [0.383, 6.353, 13.131], [0.707, 5.04, 6.596], [8.207, 0.079, 11.996], [0.707, 1.94, 7.624], [2.427, 3.236, 12.384], [5.08, 1.998, 7.693], [4.471, 0.155, 11.964], [9.451, 4.902, 23.99], [5.925, 7.84, 21.967], [6.885, 7.635, 17.316], [4.199, 2.315, 25.096], [7.699, 2.316, 25.098], [9.086, 10.246, 21.693], [5.948, 6.264, 25.471], [3.108, 4.985, 16.157], [2.454, 10.54, 21.846], [4.684, 2.122, 19.398], [1.452, 4.247, 15.147], [7.942, 7.437, 15.392], [0.695, 9.039, 23.714], [9.452, 3.46, 25.52], [4.199, 9.038, 23.711], [9.464, 5.106, 21.815], [1.803, 6.583, 15.833], [4.203, 6.316, 23.512], [6.012, 5.238, 21.813], [2.721, 4.214, 17.885], [7.693, 9.037, 23.713], [9.444, 10.151, 23.997], [7.697, 6.318, 23.512], [9.445, 1.016, 25.47], [9.607, 6.322, 15.804], [0.775, 6.548, 21.364], [5.947, 10.154, 24.0], [7.704, 3.788, 23.704], [2.448, 3.458, 25.514], [0.852, 1.52, 21.368], [5.863, 2.491, 21.624], [6.037, 3.927, 20.069], [0.642, 5.299, 19.808], [0.7, 6.319, 23.511], [5.952, 4.904, 23.989], [5.948, 1.019, 25.477], [0.696, 7.561, 25.1], [7.725, 8.111, 20.207], [4.198, 7.562, 25.1], [2.76, 8.068, 18.449], [9.443, 8.706, 25.525], [4.231, 4.945, 20.006], [9.398, 3.792, 19.989], [2.679, 2.527, 21.223], [7.801, 6.457, 21.447], [0.698, 2.315, 25.094], [2.447, 6.262, 25.467], [4.202, 3.786, 23.702], [2.447, 1.016, 25.467], [0.695, 1.067, 23.511], [0.577, 10.46, 20.164], [7.597, 1.288, 21.36], [7.694, 7.562, 25.101], [7.724, 5.178, 19.909], [4.246, 1.235, 21.406], [2.447, 10.15, 23.995], [2.286, 4.091, 19.803], [4.249, 6.459, 21.358], [0.708, 8.99, 16.867], [9.467, 2.332, 21.538], [0.685, 2.773, 19.745], [2.614, 7.722, 21.264], [4.205, 1.067, 23.513], [2.447, 8.705, 25.523], [2.297, 9.327, 19.984], [2.426, 5.235, 21.798], [7.695, 1.068, 23.514], [0.7, 3.788, 23.7], [5.944, 8.709, 25.529], [2.451, 4.902, 23.989], [9.448, 6.264, 25.469], [5.95, 3.462, 25.515], [4.08, 1.838, 16.588], [6.236, 4.006, 17.944], [4.555, 4.427, 14.961], [4.366, 0.95, 17.974], [9.518, 0.302, 15.055], [8.93, 3.505, 17.876], [9.538, 9.092, 20.238], [10.581, 5.314, 14.663], [5.964, 8.544, 15.114], [5.092, 7.645, 19.675], [6.943, 10.437, 19.853], [9.463, 4.199, 14.119], [2.749, 0.388, 18.461], [6.754, 5.872, 15.322], [0.68, 0.506, 15.229], [7.666, 2.633, 19.885], [8.744, 1.648, 15.841], [5.341, 8.182, 16.682], [3.515, 5.859, 12.543], [4.313, 9.998, 20.229], [5.994, 8.996, 20.49], [5.175, 9.767, 17.656], [6.89, 3.321, 15.357], [3.369, 9.109, 15.886], [2.163, 8.161, 16.737], [9.104, 9.522, 18.682], [0.551, 8.059, 19.85], [9.53, 7.621, 21.675], [6.64, 1.43, 17.555], [5.959, 10.411, 21.975], [4.257, 6.715, 16.683], [7.384, 2.93, 17.1]]}, "run_times": ["melt and quench of 2 cells with the learned potential PET-MAD, 64 runs (176 atoms): 2,245 to 7,920 s each on 4 vCPUs (AMD EPYC, Intel Xeon).", "r²SCAN relaxation, 128 runs (176 atoms): 134 to 1,519 s each on 16 vCPUs (AMD EPYC, Intel Xeon).", "HSE06 single point, 4 runs (176 atoms): 613 to 1,022 s each on 16 vCPUs (AMD EPYC, Intel Xeon)."]}